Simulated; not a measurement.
{"formula": "Nb2RhIr9", "space_group": "P4/mmm", "property": "orbital make-up of the electronic states", "method": {"name": "r²SCAN, with Löwdin's projections of the states", "program": "our DFT code", "known_error": "In our tests on 61 crystals, our DFT code and VASP agreed within 0.05 eV on a centre and 1 point on a share nine times in ten, but another choice of orbitals often changes a share by 10 to 60% of itself, and typically moves a centre by 0.1 eV, or by 0.3 for an early metal's d and 0.7 for a metal's p."}, "notes": ["Our DFT code projects the states on free atoms' orbitals, made orthogonal by Löwdin's method, and our own script averages over energy, so counts and shares are approximate.", "A shell's centre is the mean energy of the middle 80% of its filled states, over all its element's atoms, and its marks are the means around their 10% and 90% points. Its count includes its share of the bonds, so a formally empty shell has one too.", "Energies are from the Fermi level, and states are counted down to −12 eV, or −17 for Nb 4d. A shell may have gaps between its marks, so its centre is a mean and needn't be a level. Weight in a distant band can pull a mark far out, and the centre too.", "Densities of states are of both spins, and are converged to about 5%, except beside narrow peaks and in dips. Those at the Fermi level are averaged over about 0.1 eV, so beside a steep edge they take in its tail.", "The rest of the states lies in shells that aren't named, such as most elements' outer s, or in no orbital, as between the atoms. Most metals' empty p shells aren't projected on, so their neighbours' counts and shares take in part of that weight.", "These states are calculated without spin–orbit coupling, which would split Ir 5d."], "values": {"filled_shells": {"Nb 4d": {"electrons_per_atom": 4.1, "centre_eV": -3.75, "lower_mark_eV": -6.7, "upper_mark_eV": -1.0}, "Rh 4d": {"electrons_per_atom": 8.2, "centre_eV": -3.15, "lower_mark_eV": -6.1, "upper_mark_eV": -0.5}, "Ir 5d": {"electrons_per_atom": 7.8, "centre_eV": -3.64, "lower_mark_eV": -6.3, "upper_mark_eV": -1.0}}, "states_at_the_fermi_level_per_eV_per_atom": 0.73, "mean_states_per_eV_per_atom_in_ranges_from_the_fermi_level": {"−1.5 to 0 eV": 0.88, "−0.3 to 0 eV": 0.79, "0 to 0.3 eV": 0.75, "0 to 1.5 eV": 0.69}, "shares_at_the_fermi_level_percent": {"Ir 5d": 64, "Rh 4d": 20, "Nb 4d": 9, "the rest": 7}, "states_at_the_fermi_level_per_eV_per_atom_of_its_element": {"Nb 4d": 0.39, "Rh 4d": 1.72, "Ir 5d": 0.63}}, "structure": {"cell": {"a": 3.879, "c": 11.647}, "sites": [["Nb", "2g", 0, 0, 0.3304], ["Rh", "1a", 0, 0, 0], ["Ir", "1c", 0.5, 0.5, 0], ["Ir", "2e", 0, 0.5, 0.5], ["Ir", "2h", 0.5, 0.5, 0.3331], ["Ir", "4i", 0, 0.5, 0.1655]], "relaxed_in": "r²SCAN", "starting_structure": "a calculated one from the Alexandria database"}, "ground_state": {"method": "r²SCAN", "program": "our DFT code", "energy_above_hull_meV_per_atom": 42, "magnetic_order": "none"}, "notes_on_the_results": {"notes": ["Within 1.5 eV of the Fermi level the density of states, per eV and atom and averaged over about 0.1 eV, is highest (1.35) at the lower end of that range. Within 1.5 eV of the Fermi level it is lowest (0.62) at +0.40 eV."]}, "run_times": {"this_property": ["Our DFT code, r²SCAN single point with density of states (12 atoms, 243 k-points, 1,734-point k-mesh for the density of states): 24 s on 16 vCPUs (AMD EPYC)."]}}